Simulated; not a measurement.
{"formula": "Sc2Te3", "space_group": "P2_1/m", "property": "orbital make-up of the electronic states", "method": {"name": "r²SCAN+rVV10, with Löwdin's projections of the states", "program": "our DFT code", "known_error": "In our tests on 61 crystals, our DFT code and VASP agreed within 0.05 eV on a centre and 1 point on a share nine times in ten, but another choice of orbitals often changes a share by 10 to 60% of itself, and typically moves a centre by 0.1 eV, or by 0.3 for an early metal's d and 0.7 for a metal's p."}, "notes": ["Our DFT code projects the states on free atoms' orbitals, made orthogonal by Löwdin's method, and our own script averages over energy, so counts and shares are approximate.", "A shell's centre is the mean energy of the middle 80% of its filled states, over all its element's atoms, and its marks are the means around their 10% and 90% points. Its count includes its share of the bonds, so a formally empty shell has one too.", "Energies are from the valence-band top, and states are counted down to −17 eV. A shell may have gaps between its marks, so its centre is a mean and needn't be a level. Weight in a distant band can pull a mark far out, and the centre too.", "The shares of the highest filled and the lowest empty state are means over any states that are degenerate with them. Those within 0.3 eV can differ, since a flatter band nearby can outweigh that state.", "The rest of the states lies in shells that aren't named, such as most elements' outer s, or in no orbital, as between the atoms. Most metals' empty p shells aren't projected on, so their neighbours' counts and shares take in part of that weight.", "The d shell of Sc is wide enough to take in part of the neighbours' states, so its weight in the filled states can be too high.", "These states are calculated without spin–orbit coupling, which would split Te 5p, and could mix or swap the make-up of the band edges.", "The remaining notes are on the crystal's structure and ground state.", "The ground state's two gaps alone don't show whether spin–orbit coupling has inverted the bands.", "With spin–orbit coupling a gap in r²SCAN+rVV10 is usually too narrow, unless the bands are inverted, so it needn't be nearer the real one than the gap without."], "caution": "The crystal's structure or ground state is in some doubt; see the notes after the results.", "values": {"filled_shells": {"Sc 3d": {"electrons_per_atom": 1.7, "centre_eV": -2.36, "lower_mark_eV": null, "upper_mark_eV": -1.1}, "Te 5s": {"electrons_per_atom": 1.8, "centre_eV": -10.88, "lower_mark_eV": -11.6, "upper_mark_eV": -9.3}, "Te 5p": {"electrons_per_atom": 4.6, "centre_eV": -2.45, "lower_mark_eV": -4.1, "upper_mark_eV": -1.1}}, "shares_within_0.3_eV_of_the_valence_band_top_percent": {"Te 5p": 85, "Sc 3d": 13, "Te 5s": 1, "the rest": 2}, "shares_within_0.3_eV_of_the_conduction_band_bottom_percent": {"Sc 3d": 86, "Te 5p": 7, "the rest": 6}, "shares_of_the_highest_filled_state_percent": {"Te 5p": 94, "Sc 3d": 4, "the rest": 2}, "shares_of_the_lowest_empty_state_percent": {"Sc 3d": 88, "Te 5p": 4, "the rest": 7}}, "structure": {"cell": {"a": 7.201, "b": 4.113, "c": 10.368, "beta": 102.78}, "sites": [["Sc", "2e", 0.1324, 0.25, 0.1464], ["Sc", "2e", 0.2701, 0.25, 0.5102], ["Te", "2e", 0.5217, 0.25, 0.3256], ["Te", "2e", 0.748, 0.25, 0.0043], ["Te", "2e", 0.9657, 0.25, 0.6608]], "relaxed_in": "r²SCAN+rVV10", "starting_structure": "a calculated one from the Alexandria database"}, "ground_state": {"method": "r²SCAN+rVV10", "program": "our DFT code", "energy_above_hull_meV_per_atom": 15, "magnetic_order": "none"}, "notes_on_the_results": {"notes": ["Part of Sc 3d lies far down, among the s bands, which pull its lower mark down to −7.0 eV, so that isn't given as a value.", "The remaining notes are on the crystal's structure and ground state.", "The crystal lies 15 meV per atom above another structure of this formula, a measured one (COD 9008008) in space group Fddd.", "In r²SCAN+rVV10, a gap as narrow as this crystal's is often half the real one, or less."]}, "run_times": {"this_property": ["Our DFT code, r²SCAN+rVV10 single point with density of states (10 atoms, 84 k-points, 672-point k-mesh for the density of states): 34 s on 16 vCPUs (AMD EPYC)."]}}